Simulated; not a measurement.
{"formula": "CsBaInCl6", "space_group": "P-31c", "property": "orbital make-up of the electronic states", "method": {"name": "r²SCAN+rVV10, with Löwdin's projections of the states", "program": "our DFT code", "known_error": "In our tests on 61 crystals, our DFT code and VASP agreed within 0.05 eV on a centre and 1 point on a share nine times in ten, but another choice of orbitals often changes a share by 10 to 60% of itself, and typically moves a centre by 0.1 eV, or by 0.3 for an early metal's d and 0.7 for a metal's p."}, "notes": ["Our DFT code projects the states on free atoms' orbitals, made orthogonal by Löwdin's method, and our own script averages over energy, so counts and shares are approximate.", "A shell's centre is the mean energy of the middle 80% of its filled states, over all its element's atoms, and its marks are the means around their 10% and 90% points. Its count includes its share of the bonds, so a formally empty shell has one too.", "Energies are from the valence-band top, and states are counted down to −17 eV. A shell may have gaps between its marks, so its centre is a mean and needn't be a level. Weight in a distant band can pull a mark far out, and the centre too.", "The shares of the highest filled and the lowest empty state are means over any states that are degenerate with them. Those within 0.3 eV can differ, since a flatter band nearby can outweigh that state.", "The rest of the states lies in shells that aren't named, such as most elements' outer s, or in no orbital, as between the atoms. Most metals' empty p shells aren't projected on, so their neighbours' counts and shares take in part of that weight.", "The empty d shell of Ba is projected on for the shares, and not for the counts.", "The empty d shell of Cs isn't projected on, so the other atoms' shares take in part of that weight.", "The d shell of Ba is wide enough to take in part of the neighbours' states, so its weight in the filled states can be too high.", "These states are calculated without spin–orbit coupling, which would split Ba 5p, Cs 5p and In 5p.", "The remaining notes are on the crystal's structure and ground state.", "The gap of a halide in r²SCAN+rVV10 is typically 25 to 35% too narrow, by our tests."], "values": {"filled_shells": {"Cs 5p": {"electrons_per_atom": 6.0, "centre_eV": -5.58, "lower_mark_eV": -5.6, "upper_mark_eV": -5.2}, "Ba 5p": {"electrons_per_atom": 6.0, "centre_eV": -10.32, "lower_mark_eV": -10.8, "upper_mark_eV": -10.3}, "In 5s": {"electrons_per_atom": 0.8, "centre_eV": -5.57, "lower_mark_eV": -13.7, "upper_mark_eV": -4.0}, "In 5p": {"electrons_per_atom": 1.4, "centre_eV": null, "lower_mark_eV": null, "upper_mark_eV": -2.0}, "Cl 3p": {"electrons_per_atom": 5.6, "centre_eV": -0.8, "lower_mark_eV": -2.4, "upper_mark_eV": -0.1}}, "shares_within_0.3_eV_of_the_valence_band_top_percent": {"Cl 3p": 97, "Ba 5d": 1, "the rest": 1}, "shares_within_0.3_eV_of_the_conduction_band_bottom_percent": {"In 5s": 48, "Cl 3p": 29, "Ba 5d": 9, "the rest": 15}, "shares_of_the_highest_filled_state_percent": {"Cl 3p": 98, "the rest": 2}, "shares_of_the_lowest_empty_state_percent": {"In 5s": 39, "Cl 3p": 21, "Ba 5d": 6, "the rest": 33}}, "structure": {"cell": {"a": 7.555, "c": 13.218}, "sites": [["Cs", "2b", 0, 0, 0], ["Ba", "2c", "1/3", "2/3", 0.25], ["In", "2d", "2/3", "1/3", 0.25], ["Cl", "12i", 0.0528, 0.4034, 0.6381]], "relaxed_in": "r²SCAN+rVV10", "starting_structure": "a calculated one from the Alexandria database"}, "ground_state": {"method": "r²SCAN+rVV10", "program": "our DFT code", "energy_above_hull_meV_per_atom": 100, "magnetic_order": "none"}, "notes_on_the_results": {"notes": ["Part of In 5p lies far down, among the s bands, which pull its lower mark down to −13.3 eV, and can pull its centre too, which comes out at −6.63 eV, so neither is given as a value.", "The highest energy at which Cs 5p holds most of the states is −5.55 eV, and the next band begins 1.40 eV above that. The highest energy at which Ba 5p holds most of the states is −10.25 eV, and the next band begins 4.55 eV above that."]}, "run_times": {"this_property": ["Our DFT code, r²SCAN+rVV10 single point with density of states, 2 runs (18 atoms, 48 k-points, 405-point k-mesh for the density of states): 43 to 47 s each on 16 vCPUs (Intel Xeon).", "Of these, the runs added for the analysis of the shells (methods run: r²SCAN+rVV10) used 11 vCPU-minutes.", "Of these, the runs added for the analysis of the band edges (methods run: r²SCAN+rVV10) used 13 vCPU-minutes.", "A calculation may also rest on runs that weren't added for it."]}}